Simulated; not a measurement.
{"formula": "BaAg2SnS4", "space_group": "I222", "property": "relaxed structure and ground state", "method": {"name": "PBE+D3", "program": "dft", "in_general": "The crystal is relaxed with density functional theory in a plane-wave PAW code, using PBE+D3, with spin. That is PBE, a GGA functional, with the D3(BJ) correction for dispersion forces. DFT starts from a learned potential's guess (PET-MAD or PET-OMat) where that lies near the starting structure, and from the starting structure too where the guess goes far. A few collinear magnetic orders are tried wherever a moment survives, and the relaxation keeps the starting symmetry unless such an order lowers it. All this is at 0 K, for perfectly ordered crystals, without zero-point energy, spin–orbit coupling or a Hubbard U."}, "values": {"volume_Å3_per_atom": 24.5, "density_g_per_cm3": 5.08, "formation_energy_eV_per_atom": -0.801, "band_gap_eV": 0.3, "least_direct_gap_eV": 0.84, "magnetic_order": "none"}, "structure": {"cell": {"a": 6.835, "b": 7.131, "c": 8.041}, "sites": [["Ag", "4i", 0, 0, 0.3084], ["Ba", "2b", 0.5, 0, 0], ["Sn", "2d", 0, 0.5, 0], ["S", "8k", 0.2039, 0.3034, 0.1726]], "relaxed_in": "PBE+D3", "starting_structure": "a measured one from the Crystallography Open Database", "before_relaxation": {"space_group": "I222", "cell": {"a": 6.854, "b": 7.127, "c": 8.117}, "sites": [["Ag", "4i", 0, 0, 0.2959], ["Ba", "2b", 0.5, 0, 0], ["Sn", "2d", 0, 0.5, 0], ["S", "8k", 0.2016, 0.3057, 0.1681]]}}, "measured": ["Measured at an unlisted temperature: a = 6.854 Å, b = 7.127 Å and c = 8.117 Å (Teske and Vetter, Zeitschrift für anorganische und allgemeine Chemie 427, 200, 1976; COD 1509717). The relaxed volume is 1.2% smaller. In the measured cell, the relaxed fractional coordinates put every atom within 0.11 Å of its measured place."], "notes_on_the_results": {"notes": ["Relaxed BaAg₂SnS₄: space group I222, 8 atoms in the primitive cell, 24.50 Å³ per atom, 5.08 g/cm³", "Neighbours: Ag has 4 S (2 at 2.47 and 2 at 2.80 Å, the nearest two 173° apart) and 1 Ag at 3.08 Å [AgS₄, with angles of 90, 93, 134 and 173°]. Ba has 8 S (4 at 3.27 and 4 at 3.29 Å) [BaS₈ triangular dodecahedron]. Sn has 4 S at 2.42 Å [SnS₄ tetrahedron]. S has 1 Sn at 2.42 Å, 2 Ag at 2.47 and 2.80 Å and 2 Ba at 3.27 and 3.29 Å. The shortest Ag–Sn distance is 3.75 Å and Ag–Ba 3.88 Å.", "DFT ends in this structure both from the starting structure and from a learned potential's guess.", "Formation energy: −0.801 eV per atom, from fcc Ag (space group Fm-3m), bcc Ba (space group Im-3m), white Sn (space group I4_1/amd; PBE+D3 puts this form 49 meV per atom lower than grey Sn) and orthorhombic S₈ (space group Fddd).", "Magnetism: no moments survive from a start with parallel spins.", "Band gap (PBE+D3): 0.30 eV, indirect, from the zone-boundary point k = (0, 0, 1) to Γ. The least direct gap is 0.84 eV, at the zone-boundary point k = (0, 0, 1). Here k is in the reciprocal axes of the conventional cell."]}, "run_times": {"this_calculation": ["PBE+D3 single point, 7 runs (8 atoms): from 6 s (4×4×4 k-mesh, light settings) to 10 s (192 k-points) on 4 vCPUs (AMD EPYC), summing to 62 s.", "PBE+D3 relaxation, 2 runs (8 atoms): 10 s (4×4×4 k-mesh, 4 steps) and 13 s (96 k-points, 6 steps) on 4 vCPUs (AMD EPYC).", "PBE+D3 single point with band energies, 2 runs (8 atoms, 5×5×5 k-mesh): 7 s (bands at 8 k-points) and 15 s (bands at 102 k-points) on 4 vCPUs (AMD EPYC).", "s-dftd3, D3 dispersion energies at several volumes (8 atoms): 2 s on 4 vCPUs (Intel Xeon).", "Together these used 7.3 vCPU-minutes."]}}